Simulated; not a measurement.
{"material": "amorphous Si₄₀H₃₀N₃₀ at 1.985 g/cm³", "family": "covalent amorphous films", "design": {"base": "Si", "second": "H", "second_percent": 30, "third": "N", "third_percent": 30, "fourth": null, "fourth_percent": 0, "packing": 79}, "nominal_atomic_percent": {"H": 30.0, "N": 30.0, "Si": 40.0}, "method": "One cell of this glass, which learned potentials quenched from the melt and DFT then relaxed. One cell's values scatter about the glass's. Springs hindered gas molecules from forming while it was hot, and where there is Si they also hinder any O from bonding to C or H. The density is an input. So fast a quench leaves far more dangling bonds than a real film has, and the composition may really crystallise or unmix. VASP then calculated the cells in r²SCAN+rVV10 at one k-point, without spin. A cell counts as relaxed if no force is over 0.15 eV/Å. A learned potential proposes how the ions follow a strain or a field, and directions in which it slides are pinned. That can leave one cell's modulus a fifth too high. The moduli are Voigt's averages, an upper bound. Neighbours are counted within 0.4 Å of the sum of their covalent radii but not across four-membered rings, and their means are over the atoms other than hydrogen. The mean bond length averages each kind of bond's median, and leaves out bonds to hydrogen. The formation energy is from the elements' crystals and molecules, whose runs had their own cutoff and k-meshes, with no correction. The electrons' responses are plain r²SCAN's. The spectrum is of independent electrons on a finer mesh, with the empty bands raised by HSE06's shift. The index is at 633 nm, from ε∞ in a finite field, with that spectrum's dispersion. A defect's absorption can pull a cell's index below √ε∞.", "check_against_measurements": {"summary": "Against measurements on deposited films, at their measured densities, this method's mean error, and its root-mean-square error in a change, were: Young's modulus 15% high and 31% (9 cases, and 4 with no value); index 31% high and 76% (10 cases, and 7 with no value); dielectric constant κ 4% low and 23% (13 cases, and 1 with no value). Over amorphous materials of all sorts, they were 1% high and 2% for 50 bond lengths, and 1% high and 13% for 53 coordination numbers. The index did no better than predicting no change. No formation energy or thermal conductivity was compared.", "properties": {"Young's modulus": {"bar": "missed, with an error in a change of 31%, against a bar of 22% and 143% for predicting no change", "least_change_taken_as_resolved": "37%"}, "dielectric constant κ": {"bar": "missed, with an error in a change of 23%, against a bar of 15% and 40% for predicting no change", "least_change_taken_as_resolved": "27%"}, "mean bond length": {"bar": "missed, with an error in a change of 2.7% among films, against a bar of 2% and 22% for predicting no change", "least_change_taken_as_resolved": "4%"}, "mean coordination number": {"bar": "missed, with an error in a change of 13% (15% among films), against a bar of 10% and 69% for predicting no change", "least_change_taken_as_resolved": "17%"}}, "failed": {"refractive index": "an error in a change of 76%, against a bar of 3.5% and 18% for predicting no change"}}, "atoms_in_the_cell": {"H": 38, "N": 38, "Si": 51}, "density_g_per_cm3": 1.985, "youngs_modulus_gpa": 74.267, "mean_coordination": 3.562, "mean_bond_length_angstrom": 1.888, "formation_energy_ev_per_atom": -0.491, "pressure_gpa": -0.843, "bulk_modulus_gpa": 44.844, "shear_modulus_gpa": 30.338, "failures": [], "structure_from_the_learned_potential": {"cubic_cell_side_angstrom": 11.877, "positions_angstrom": {"H": [[4.296, 7.024, 5.805], [3.975, 9.997, 1.962], [3.425, 9.56, 5.331], [3.588, 1.106, 2.212], [0.473, 2.427, 2.002], [4.899, 3.547, 6.969], [5.342, 8.943, 10.906], [10.478, 1.874, 2.251], [8.831, 2.52, 6.31], [7.684, 10.633, 3.884], [9.324, 0.222, 5.497], [11.73, 2.359, 5.887], [6.053, 0.257, 0.294], [7.882, 5.971, 4.172], [5.177, 5.745, 0.928], [0.113, 1.131, 0.384], [5.272, 5.931, 3.845], [5.134, 11.22, 6.814], [5.428, 8.475, 7.332], [3.983, 0.621, 10.115], [9.453, 5.881, 8.705], [1.595, 5.318, 10.493], [3.74, 4.804, 10.461], [8.633, 6.782, 1.04], [3.057, 2.73, 9.389], [3.339, 7.89, 2.298], [6.118, 5.566, 5.803], [1.348, 10.678, 5.628], [4.435, 6.9, 9.251], [10.052, 11.057, 7.515], [3.16, 10.178, 10.742], [7.253, 8.323, 4.109], [9.713, 3.673, 4.39], [1.78, 1.048, 6.446], [1.499, 8.341, 1.231], [6.634, 11.653, 10.584], [11.239, 0.086, 4.053], [2.617, 0.396, 0.21]], "N": [[4.171, 2.55, 11.757], [5.152, 11.68, 0.429], [8.549, 9.252, 11.785], [8.792, 1.183, 10.295], [7.946, 3.326, 8.628], [3.396, 4.601, 5.221], [6.837, 0.77, 8.224], [10.454, 10.812, 10.47], [8.186, 1.305, 3.065], [5.995, 8.156, 10.914], [4.555, 2.112, 4.366], [3.567, 3.876, 2.386], [7.657, 6.701, 0.739], [1.822, 2.566, 4.219], [7.623, 10.455, 6.557], [11.338, 1.511, 11.579], [5.921, 2.424, 2.027], [11.762, 8.725, 3.321], [10.577, 11.464, 3.463], [8.57, 7.905, 7.283], [11.29, 9.684, 0.815], [9.215, 9.352, 2.588], [5.683, 11.664, 3.084], [6.511, 9.308, 1.683], [9.409, 11.732, 0.943], [10.413, 3.539, 10.056], [5.599, 3.402, 9.424], [10.039, 9.51, 5.42], [8.396, 5.081, 6.59], [8.233, 4.089, 1.788], [8.138, 10.22, 9.147], [7.817, 4.165, 11.0], [7.035, 3.52, 4.391], [6.765, 0.874, 5.388], [5.623, 4.865, 0.692], [6.917, 6.096, 8.947], [6.019, 8.636, 8.145], [5.681, 2.907, 6.819]], "Si": [[7.578, 9.265, 7.8], [3.365, 3.312, 4.046], [1.344, 2.355, 5.908], [5.296, 10.597, 1.756], [10.795, 7.715, 10.191], [0.75, 3.375, 3.122], [4.874, 1.298, 2.877], [6.424, 2.434, 8.255], [1.912, 10.161, 9.924], [7.334, 4.976, 0.591], [11.17, 3.521, 8.394], [4.795, 3.453, 1.234], [2.563, 6.896, 3.091], [0.989, 4.931, 11.799], [4.039, 6.11, 4.657], [9.309, 10.856, 6.258], [2.041, 9.375, 5.858], [7.139, 0.211, 3.872], [7.64, 0.002, 9.568], [6.918, 4.502, 9.586], [9.115, 3.629, 7.242], [11.83, 7.648, 8.109], [11.264, 6.238, 5.324], [8.316, 6.287, 7.853], [11.748, 9.729, 10.999], [7.158, 8.304, 0.28], [7.429, 2.91, 2.779], [10.035, 0.415, 11.273], [1.941, 8.813, 8.14], [7.594, 9.225, 3.007], [8.818, 2.941, 10.145], [2.448, 4.288, 6.739], [10.14, 8.035, 6.413], [6.503, 11.749, 6.754], [7.352, 5.039, 5.192], [10.472, 9.756, 3.76], [0.404, 5.43, 7.331], [11.058, 6.414, 0.402], [3.938, 0.821, 11.581], [9.684, 0.675, 2.428], [9.607, 10.019, 1.02], [9.983, 4.43, 1.479], [4.068, 3.396, 10.231], [0.077, 8.331, 1.633], [11.231, 3.254, 11.583], [0.906, 7.823, 4.419], [5.994, 2.415, 5.243], [9.282, 9.521, 10.227], [5.81, 7.407, 9.344], [2.135, 4.867, 1.98], [10.745, 4.523, 3.725]]}}, "structure_relaxed_by_dft": {"cubic_cell_side_angstrom": 11.877, "positions_angstrom": {"H": [[4.334, 7.072, 5.771], [3.941, 10.005, 2.005], [3.422, 9.499, 5.335], [3.581, 1.06, 2.209], [0.51, 2.408, 2.04], [4.899, 3.56, 6.995], [5.441, 9.054, 10.833], [10.51, 1.896, 2.271], [8.825, 2.54, 6.283], [7.815, 10.72, 3.986], [9.413, 0.262, 5.619], [11.719, 2.508, 5.881], [6.095, 0.11, 0.204], [7.932, 5.967, 4.155], [5.17, 5.732, 1.011], [0.096, 1.137, 0.409], [5.313, 6.022, 3.815], [5.135, 11.201, 6.808], [5.408, 8.477, 7.313], [4.098, 0.619, 10.094], [9.433, 5.879, 8.735], [1.612, 5.407, 10.536], [3.689, 4.763, 10.471], [8.642, 6.781, 0.974], [3.031, 2.642, 9.431], [3.326, 7.928, 2.316], [6.149, 5.612, 5.77], [1.331, 10.637, 5.589], [4.403, 6.878, 9.271], [10.107, 10.925, 7.577], [3.17, 10.409, 10.45], [7.194, 8.528, 4.23], [9.719, 3.633, 4.356], [1.698, 1.119, 6.435], [1.489, 8.28, 1.237], [6.602, 11.641, 10.572], [11.204, 0.087, 4.098], [2.652, 0.352, 0.165]], "N": [[4.198, 2.528, 11.761], [5.163, 11.626, 0.416], [8.549, 9.253, 11.79], [8.771, 1.184, 10.31], [7.946, 3.326, 8.629], [3.491, 4.612, 5.236], [6.843, 0.774, 8.217], [10.439, 10.816, 10.479], [8.188, 1.321, 3.059], [6.014, 8.206, 10.883], [4.554, 2.116, 4.366], [3.56, 3.872, 2.379], [7.651, 6.704, 0.721], [1.816, 2.656, 4.272], [7.642, 10.471, 6.574], [11.336, 1.516, 11.587], [5.914, 2.416, 2.043], [11.744, 8.729, 3.306], [10.554, 11.467, 3.489], [8.526, 7.892, 7.265], [11.293, 9.67, 0.81], [9.195, 9.365, 2.596], [5.706, 11.65, 3.088], [6.501, 9.299, 1.691], [9.437, 11.738, 0.953], [10.394, 3.548, 10.063], [5.589, 3.373, 9.439], [10.02, 9.498, 5.423], [8.405, 5.066, 6.607], [8.228, 4.083, 1.774], [8.121, 10.208, 9.157], [7.792, 4.161, 11.004], [7.031, 3.536, 4.391], [6.766, 0.882, 5.387], [5.608, 4.869, 0.699], [6.889, 6.095, 8.958], [5.988, 8.637, 8.137], [5.693, 2.923, 6.826]], "Si": [[7.555, 9.257, 7.794], [3.376, 3.348, 4.071], [1.341, 2.498, 5.986], [5.274, 10.584, 1.774], [10.809, 7.717, 10.187], [0.757, 3.389, 3.136], [4.864, 1.286, 2.892], [6.426, 2.439, 8.254], [1.853, 10.117, 9.831], [7.319, 4.977, 0.585], [11.242, 3.336, 8.395], [4.788, 3.443, 1.235], [2.577, 6.902, 3.098], [0.983, 4.949, 11.805], [4.074, 6.12, 4.652], [9.347, 10.847, 6.311], [2.018, 9.328, 5.814], [7.161, 0.212, 3.877], [7.623, 0.004, 9.568], [6.891, 4.493, 9.589], [9.166, 3.614, 7.252], [11.745, 7.471, 8.073], [11.236, 6.201, 5.313], [8.299, 6.272, 7.866], [11.748, 9.746, 10.998], [7.152, 8.31, 0.275], [7.422, 2.919, 2.781], [10.033, 0.426, 11.271], [1.75, 8.779, 8.068], [7.584, 9.218, 2.996], [8.805, 2.955, 10.155], [2.622, 4.33, 6.887], [10.102, 7.993, 6.38], [6.503, 11.753, 6.748], [7.385, 5.049, 5.189], [10.459, 9.757, 3.771], [0.41, 5.295, 7.236], [11.038, 6.421, 0.405], [3.979, 0.803, 11.561], [9.693, 0.699, 2.44], [9.612, 10.025, 1.02], [9.979, 4.424, 1.464], [4.044, 3.359, 10.223], [0.06, 8.309, 1.631], [11.22, 3.264, 11.564], [0.865, 7.786, 4.406], [5.987, 2.433, 5.25], [9.276, 9.515, 10.222], [5.775, 7.407, 9.338], [2.137, 4.886, 1.98], [10.736, 4.52, 3.707]]}}, "run_times": ["melt and quenches on learned NEPs in LAMMPS, and an anneal on PET-MAD-S 1.6, 6 runs (126 to 127 atoms): 2,890 to 9,506 s each on 4 vCPUs (AMD EPYC, Intel Xeon).", "r²SCAN+rVV10 relaxation in VASP, 6 runs (126 to 127 atoms): 734 to 2,472 s each on 16 vCPUs (AMD EPYC).", "r²SCAN response to a field in VASP, with no result, 2 runs: 153 to 175 s each on 16 vCPUs (AMD EPYC).", "r²SCAN+rVV10 elastic constants in VASP, 5 runs (126 to 127 atoms): 1,283 to 2,398 s each on 16 vCPUs (AMD EPYC).", "HSE06 levels in VASP, 4 runs (126 to 127 atoms): 137 to 212 s each on 16 vCPUs (AMD EPYC).", "r²SCAN optical spectrum in VASP, 4 runs (126 to 127 atoms): 814 to 1,282 s each on 16 vCPUs (AMD EPYC).", "r²SCAN response to a field in VASP, 2 runs (126 to 127 atoms): 1,982 to 3,988 s each on 16 vCPUs (AMD EPYC).", "r²SCAN+rVV10 force constants in VASP, 2 runs (126 to 127 atoms): 1,056 to 1,130 s each on 16 vCPUs (AMD EPYC).", "r²SCAN response to a field in VASP (again, by damped steps, as the Born charges had missed their sum rule) (127 atoms): 2,128 s on 16 vCPUs (AMD EPYC).", "r²SCAN+rVV10 elastic constants in VASP, with no result: 1,881 s on 16 vCPUs (AMD EPYC)."]}